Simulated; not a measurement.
{"material": "RhZn", "structure_type": "space group Pm-3m", "space_group": "Pm-3m (221)", "method": "Plane-wave PAW DFT, on a perfect, fully ordered crystal. r²SCAN, PBEsol and RPBE each relaxed it at 0 K within its space group, and searched its primitive cell for a lower electronic or magnetic state. Each keeps its own lattice. The main method is r²SCAN, whose lattice and moments any further method takes, with no such search. Spin–orbit coupling is left out unless it's named. Each film or square line is a flawless single crystal at 295 K, with the bulk's bands, and with walls that are assumed to scatter every electron diffusely. Grain boundaries, liners, surface states and confinement are left out, so the narrowest widths only show that model's limit. It's solved in the relaxation-time approximation, in which each state takes the transport time of the nearest patch of the Fermi surface in the bulk's full Boltzmann solution for scattering by phonons. A mean is over 192 evenly spread orientations, as for long grains in series.", "lab_check": "This model passed its lab check on elemental metals' films. With diffuse faces the main method differed from 16 measured rises in resistivity of thin single-crystal films, of 6 elemental metals and nearly all from one laboratory, by 39% on average (12 too low), where our limit for passing is 50%, and gave about half of the one magnet's. It differed from 12 less certain values by a factor of 1.5 on average. An earlier study of this model missed a stricter limit on more films. Lines are unchecked. No compound has a firm check.", "conventional_cell_by_method": {"r²SCAN": {"a_A": 2.9857}, "PBEsol": {"a_A": 2.9734}, "RPBE": {"a_A": 3.046}}, "primitive_cell_in_r²SCAN": {"vectors_A": [[2.9857, 0.0, 0.0], [0.0, 2.9857, 0.0], [0.0, 0.0, 2.9857]], "fractional_sites": [["Rh", 0.0, 0.0, 0.0], ["Zn", 0.5, 0.5, 0.5]]}, "largest_difference_from_a_fuller_solution_on_the_Cartesian_axes_at_5_to_20_nm_percent": {"r²SCAN": 0.2, "PBEsol": 1.1, "RPBE": 0.5, "r²SCAN with spin–orbit coupling": 0.2}, "widths_nm": [2, 3, 4, 5, 7, 10, 15, 20, 30, 50], "mean_resistivity_uohm_cm": {"r²SCAN": {"bulk": 4.45, "film": [19.0, 14.8, 12.5, 11.1, 9.35, 7.97, 6.82, 6.23, 5.61, 5.12], "line": [39.2, 27.9, 22.2, 18.7, 14.7, 11.6, 9.19, 7.97, 6.74, 5.78]}, "PBEsol": {"bulk": 5.03, "film": [19.7, 15.5, 13.2, 11.7, 9.94, 8.54, 7.39, 6.79, 6.17, 5.69], "line": [39.5, 28.3, 22.6, 19.2, 15.2, 12.1, 9.71, 8.5, 7.29, 6.34]}, "RPBE": {"bulk": 5.62, "film": [21.2, 16.7, 14.2, 12.7, 10.8, 9.31, 8.09, 7.46, 6.82, 6.31], "line": [41.9, 30.1, 24.1, 20.4, 16.2, 13.0, 10.5, 9.25, 7.98, 6.98]}, "r²SCAN with spin–orbit coupling": {"bulk": 5.04, "film": [19.9, 15.6, 13.2, 11.8, 9.99, 8.58, 7.42, 6.81, 6.2, 5.71], "line": [39.9, 28.5, 22.8, 19.3, 15.3, 12.2, 9.76, 8.54, 7.32, 6.36]}}, "least_and_most_of_the_orientations_tried_in_r²SCAN_uohm_cm": {"film": {"5 nm": [9.66, 13.0], "10 nm": [7.13, 9.01], "20 nm": [5.75, 6.75]}, "line": {"5 nm": [16.8, 21.0], "10 nm": [10.6, 12.9], "20 nm": [7.45, 8.7]}}, "by_top_face_in_r²SCAN_uohm_cm": {"(001), with the current along [100]": {"film": {"5 nm": 13.0, "10 nm": 9.01, "20 nm": 6.75}, "line": {"5 nm": 21.0, "10 nm": 12.9, "20 nm": 8.7}}, "(001), with the current at right angles to [100]": {"film": {"5 nm": 13.0, "10 nm": 9.01, "20 nm": 6.75}, "line": {"5 nm": 21.0, "10 nm": 12.9, "20 nm": 8.7}}, "(110), with the current along [001]": {"film": {"5 nm": 11.2, "10 nm": 8.15, "20 nm": 6.39}, "line": {"5 nm": 20.9, "10 nm": 12.8, "20 nm": 8.62}}, "(110), with the current at right angles to [001]": {"film": {"5 nm": 9.66, "10 nm": 7.13, "20 nm": 5.75}, "line": {"5 nm": 19.2, "10 nm": 11.8, "20 nm": 8.02}}, "(111), with the current along [10-1]": {"film": {"5 nm": 10.6, "10 nm": 7.71, "20 nm": 6.08}, "line": {"5 nm": 19.2, "10 nm": 11.8, "20 nm": 8.03}}, "(111), with the current at right angles to [10-1]": {"film": {"5 nm": 10.6, "10 nm": 7.71, "20 nm": 6.08}, "line": {"5 nm": 17.6, "10 nm": 11.2, "20 nm": 7.78}}}, "mean_resistivity_of_a_10_nm_line": {"range_across_methods_as_percent_of_their_mean": 12.0, "over_copper's_in_the_same_functional": {"r²SCAN": 1.43, "PBEsol": 1.51, "RPBE": 1.5, "r²SCAN with spin–orbit coupling": 1.5}}, "mean_resistivity_of_a_5_nm_line": {"range_across_methods_as_percent_of_their_mean": 9.1, "over_copper's_in_the_same_functional": {"r²SCAN": 1.29, "PBEsol": 1.33, "RPBE": 1.33, "r²SCAN with spin–orbit coupling": 1.33}}, "run_times": ["r²SCAN relaxation of the crystal, with a search for lower electronic states, in the DFT code (2 atoms): 21 s on 32 vCPUs (Intel Xeon).", "PBEsol relaxation of the crystal, with a search for lower electronic states, in the DFT code (2 atoms): 28 s on 32 vCPUs (Intel Xeon).", "RPBE relaxation of the crystal, with a search for lower electronic states, in the DFT code (2 atoms): 20 s on 32 vCPUs (Intel Xeon).", "r²SCAN phonons and phonon-limited resistivity, in the DFT code (2 atoms): 184 s on 32 vCPUs (Intel Xeon).", "PBEsol phonons and phonon-limited resistivity, in the DFT code (2 atoms): 167 s on 32 vCPUs (AMD EPYC 9755).", "RPBE phonons and phonon-limited resistivity, in the DFT code (2 atoms): 80 s on 32 vCPUs (AMD EPYC).", "r²SCAN with spin–orbit coupling phonons and phonon-limited resistivity, in the DFT code (2 atoms): 785 s on 32 vCPUs (AMD EPYC 9755)."]}